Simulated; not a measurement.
{"formula": "PdPt2Al2", "space_group": "P4/mbm", "property": "relaxed structure and formation energy", "method": {"name": "r²SCAN", "program": "our DFT code", "known_error": "On alloys and other crystals with few anions or none in our tests, it missed measured formation enthalpies by 0.05 eV per atom and volumes by 1.5% on average. Its competing phases and elements may have used any of our builds. Put on one zero, their energies agreed within 0.13 meV per atom in nine of ten, but about one magnetic run in fifty ended in another state."}, "notes": ["A learned potential took the relaxation's first steps, and DFT finished it. No distortion of lower symmetry was looked for, except any that an order of spins or orbitals brings, so the crystal may be unstable against one.", "The values with spin–orbit coupling rest on a further run, with no atom moved. All the others leave it out. In our tests on six compounds, our DFT code and VASP differed by 0.01 eV per atom on average in the coupling's effect on the formation energy.", "The hull is built from a list of measured and predicted phases of these elements, in the same method. Most of those were relaxed by a learned potential and then loosely by DFT, which in a few left the potential's cell as it was.", "In our tests the cohesive energies of 22 transition metals missed by 0.4 eV per atom on average, and a compound carries its elements' errors in proportion.", "The states at the Fermi level are averaged over about 0.1 eV.", "The formation energy is relative to fcc Pd (ferromagnetic in r²SCAN, unlike the real metal; the moments lower that metal by about 10 meV per Pd atom), fcc Pt and fcc Al.", "Our list of phases has no other structure of this formula, so none was compared."], "values": {"formation_energy_eV_per_atom": -0.907, "energy_above_hull_meV_per_atom": 77, "cohesive_energy_eV_per_atom": 5.44, "band_gap_eV": 0.0, "states_at_fermi_level_per_eV_per_atom": 0.33, "unenhanced_sommerfeld_coefficient_mJ_per_K2_per_mol_of_atoms": 0.77, "density_g_per_cm3": 12.3, "volume_Å3_per_atom": 14.87, "magnetic_order": "none", "formation_energy_with_spin_orbit_eV_per_atom": -0.882, "band_gap_with_spin_orbit_eV": 0.0, "states_at_fermi_level_with_spin_orbit_per_eV_per_atom": 0.31, "dimensions_of_bonding": 3, "is_polar": false, "nearest_neighbours_Å": {"Pt–Al": 2.51, "Pd–Al": 2.75}, "neighbours": {"Pd": "4 Al at 2.75 Å, 2 Pd at 2.82 Å and 8 Pt at 3.12 Å", "Pt": "6 Al (2 at 2.51 and 4 at 2.58 Å), 3 Pt (2 at 2.82 and 1 at 2.96 Å) and 4 Pd at 3.12 Å", "Al": "6 Pt (2 at 2.51 and 4 at 2.58 Å), 2 Pd at 2.75 Å and 2 Al at 2.82 Å"}, "lowest_mixture_of_other_formulas": [{"formula": "PdPtAl", "space_group": "Pnma", "share_of_atoms": 0.6, "formation_energy_eV_per_atom": -0.899, "structure_is_from": "our own calculations"}, {"formula": "PtAl", "space_group": "P2_13", "share_of_atoms": 0.4, "formation_energy_eV_per_atom": -1.11, "structure_is_from": "the Materials Project"}], "energy_above_that_mixture_meV_per_atom": 77}, "structure": {"cell": {"a": 7.263, "c": 2.818}, "sites": [["Pd", "2a", 0, 0, 0], ["Pt", "4h", 0.1441, 0.6441, 0.5], ["Al", "4g", 0.3467, 0.8467, 0]], "relaxed_in": "r²SCAN", "before_relaxation": {"source": "a calculated one from the Alexandria database", "space_group": "P4/mbm", "cell": {"a": 7.295, "c": 2.856}, "sites": [["Pd", "2a", 0, 0, 0], ["Pt", "4h", 0.1442, 0.6442, 0.5], ["Al", "4g", 0.3468, 0.8468, 0]]}}, "notes_on_the_results": {"notes": ["No lower state came from starting with parallel or opposed spins."]}, "run_times": {"relaxation_and_ground_state": ["The learned potential PET-MAD, first guess at the structure, which DFT may not use (10 atoms): 12 s on 4 vCPUs (AMD EPYC).", "Our DFT code, r²SCAN single point, 8 runs (10 atoms): from 9 s (256 k-points, light settings) to 22 s (224 k-points, spin-polarised, light settings) on 4 vCPUs (Intel Xeon), summing to 2.0 min.", "Our DFT code, r²SCAN single point, 3 runs (20 atoms, spin-polarised, light settings): from 10 s (128 k-points) to 14 s (112 k-points) on 16 vCPUs (Intel Xeon), summing to 35 s.", "Our DFT code, r²SCAN relaxation (10 atoms, 252 k-points, 5 steps): 20 s on 4 vCPUs (Intel Xeon).", "Our DFT code, r²SCAN relaxation (10 atoms, 576 k-points, 4 steps): 8 s on 16 vCPUs (Intel Xeon).", "Our DFT code, r²SCAN single point with band energies (10 atoms, 288 k-points, bands at 168 k-points): 10 s on 16 vCPUs (Intel Xeon).", "Our DFT code, r²SCAN single point with density of states (10 atoms, 162 k-points, 1,296-point k-mesh for the density of states): 22 s on 4 vCPUs (Intel Xeon).", "Our DFT code, r²SCAN+SOC single point with density of states (10 atoms, 162 k-points, 1,296-point k-mesh for the density of states): 23 s on 16 vCPUs (Intel Xeon).", "Together these used 32 vCPU-minutes."]}}